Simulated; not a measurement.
{"formula": "K2PbO3", "space_group": "Pnma", "property": "spin–orbit splittings at the band edges", "method": {"name": "r²SCAN with spin–orbit coupling", "program": "dft", "known_error": "In our tests on 11 semiconductors with no atom heavier than tellurium, r²SCAN's split-off energies were typically 5% under the measured ones (in Carrier and Wei, arXiv:cond-mat/0403409), while its gaps are usually too narrow, and its spin splittings have had only one test against measurement (Sakano et al., arXiv:1205.3005)."}, "notes": ["The bands, and so the gap, were made self-consistent with spin–orbit coupling, with no atom moved.", "The crystal has an inversion, which with time reversal keeps every level twofold, so no band's spins are split.", "Coordinates of k are in the reciprocal axes of the conventional cell.", "The remaining notes are on the crystal's structure and ground state.", "A real form can lie above another if it is made at high pressure or temperature. DFT can also misrank two forms, as r²SCAN puts rutile above anatase, and hcp Co above bcc.", "The gap in r²SCAN is typically 20 to 30% too narrow, by our tests."], "values": {"r²SCAN_gap_without_the_coupling_eV": 1.82, "r²SCAN_gap_with_the_coupling_eV": 1.83, "valence_top_at": "near k = (0, 0.33, 0)", "conduction_bottom_at": "Γ", "valence_spin_splitting_meV": 0, "valence_spin_splitting_coefficient_α_eV_Å": 0, "conduction_spin_splitting_meV": 0, "conduction_spin_splitting_coefficient_α_eV_Å": 0}, "structure": {"cell": {"a": 6.019, "b": 10.572, "c": 6.954}, "sites": [["K", "8d", 0.2314, 0.0857, 0.1117], ["Pb", "4c", 0.2689, 0.25, 0.6508], ["O", "4c", 0.3743, 0.25, 0.3736], ["O", "8d", 0.0066, 0.1158, 0.719]], "relaxed_in": "r²SCAN", "starting_structure": "a calculated one from the Materials Project"}, "ground_state": {"method": "r²SCAN", "program": "dft", "energy_above_hull_meV_per_atom": 27, "magnetic_order": "none"}, "notes_on_the_results": {"notes": ["Without the coupling, neither edge is a threefold level that lies clear of the other bands, so no split-off energy is given.", "The remaining notes are on the crystal's structure and ground state.", "The crystal lies 27 meV per atom above another structure of this formula, a measured one (COD 1527292) in space group P6_3/mcm."]}, "run_times": {"this_property": ["r²SCAN+SOC single point with band energies (24 atoms, 24 k-points, with a search for the band edges over many further k-points): 28 s on 16 vCPUs (AMD EPYC)."]}}